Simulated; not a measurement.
{"formula": "CsCuAuBr6", "space_group": "P1", "property": "refractive index and optical absorption", "method": {"name": "r²SCAN+rVV10 by independent particles, moved to HSE06's gap, without excitons, local fields, phonons or spin–orbit coupling", "program": "dft", "known_error": "We have no test on magnets, and in our tests on 54 other crystals with direct gaps over 1.2 eV, it missed the refractive index measured below the gap by 3% on average."}, "notes": ["The onsets share the error of HSE06's gap. In our tests on 44 magnetic insulators of 3d metals, HSE06 missed the measured gap, mostly an edge of absorption, by 0.7 eV on average, and was usually too wide.", "Coordinates of k are in the reciprocal axes of the conventional cell.", "The remaining notes are on the crystal's structure and ground state.", "r²SCAN binds monovalent Cu in halides too weakly against divalent Cu and the metal, by 0.3 to 0.5 eV for each Cu atom in our tests against measurement. So it makes the real CuCl, CuBr and CuI unstable, and halides with less Cu too stable.", "Without a U, the gap in r²SCAN+rVV10 of a compound with moments on an open d shell can be several times too narrow.", "r²SCAN+rVV10 can choose the wrong magnetic order, or give one to a crystal that really has none."], "caution": "Some of these results are doubtful; see the notes after them.", "structure": {"cell": {"a": 6.529, "b": 6.121, "c": 7.993, "alpha": 92.06, "beta": 85.54, "gamma": 66.78}, "sites": [["Cs", "1a", 0, 0, 0], ["Cu", "1a", 0.5337, 0.7851, 0.2468], ["Au", "1a", 0.4551, 0.4402, 0.5649], ["Br", "1a", 0.1276, 0.4588, 0.7422], ["Br", "1a", 0.239, 0.8404, 0.4709], ["Br", "1a", 0.4002, 0.1884, 0.1908], ["Br", "1a", 0.6673, 0.0452, 0.6503], ["Br", "1a", 0.639, 0.6219, -0.0329], ["Br", "1a", 0.7841, 0.449, 0.3869]], "relaxed_in": "r²SCAN+rVV10", "starting_structure": "a calculated one from the Alexandria database"}, "values": {"refractive_index_at_long_wavelengths": 2.18, "electronic_permittivity": 4.77, "refractive_index_at_589_nm": 2.78, "refractive_index_at_589_nm_by_polarisation": {"at 48° from c": 2.01, "at 45° from b": 2.73, "at 47° from c": 3.43}, "birefringence_at_long_wavelengths": 0.617, "birefringence_at_589_nm": 1.423, "abbe_number": null, "onset_of_direct_absorption_at_1_per_μm_eV": 2.0, "onset_above_band_gap_eV": 0.1, "onset_of_direct_absorption_at_10_per_μm_eV": 2.14, "direct_absorption_at_589_nm_per_μm": 5.9, "efficiency_of_an_ideal_solar_cell_0.5_μm_thick_by_direct_absorption_percent": 21.1}, "ground_state": {"method": "r²SCAN+rVV10", "program": "dft", "energy_above_hull_meV_per_atom": 64, "magnetic_order": "ferromagnetic", "kind_of_order_is_decided_in_this_method": false}, "notes_on_the_results": {"notes": ["Every transition is moved up by 1.10 eV, which makes the least direct gap 2.00 eV, as in HSE06. The band gap in HSE06 is 1.89 eV, and without a phonon or the flip of a spin nothing is absorbed between the two.", "The transition across r²SCAN+rVV10's least direct gap, at a point near k = (0.18, 0.02, 0.26), is weak: its Kane energy 2|p|²/m is 0.05 eV, as a mean over polarisations. No transition at that point up to 3.0 eV higher has a mean Kane energy of 1 eV.", "The polarisations' onsets lie close together: their spread, from where one reaches 1 per μm to where all do, is 0.07 eV.", "Up to 9 eV, the mean ε₂, smoothed by 0.1 eV, has peaks of 4.8 at 3.1 eV, 2.1 at 4.2 eV, 2.5 at 4.8 eV and 2.8 at 5.7 eV.", "Light of 589 nm lies above the direct gap, so the index there is the real part of a complex one, which we haven't tested and which can change fast with the wavelength. The mean index rises by 0.3227 from 656 to 486 nm, for an Abbe number of 5.5, which doesn't count, since the crystal absorbs at or near those wavelengths.", "Sunlight (AM1.5G) offers 17.2 mA/cm² above the band gap of 1.89 eV, of which a film 500 nm thick on a mirror, with no reflection at its front, absorbs 14.5 by direct transitions. With only the radiative loss of a perfect absorber with that gap, a film's efficiency would be 21.1%. That is as uncertain as the absorption near the edge.", "The shift exceeds the gap that it corrects, so the strength of the absorption near the edge is uncertain. Where that absorption is strong, the index is uncertain too, even at long wavelengths. In a magnet one shift for all transitions is crude, and those within an ion's own shell, which colour many such crystals, are missing. If p, d or f levels of Au form a band edge, spin–orbit coupling mixes them, which can brighten a weak or forbidden transition, though not one that parity forbids.", "The remaining notes are on the crystal's structure and ground state.", "The crystal's relaxation moved far from the starting structure.", "The magnetic order is undecided, since the lowest states are too close to rank with confidence.", "The gap depends on the order: in r²SCAN+rVV10 and on the same k-points, another state, with opposed spins and no net moment, has a gap that is 0.06 eV wider."]}, "run_times": {"this_property": ["HSE06 single point with band energies (9 atoms, 30 k-points, bands at 13 k-points, spin-polarised): 69 s on 16 vCPUs (Intel Xeon).", "r²SCAN+rVV10 single point with independent-particle optics (9 atoms, 144 k-points, 72-point k-mesh for the optics, 96 bands, k·p interpolation between the k-points, spin-polarised): 87 s on 16 vCPUs (Intel Xeon).", "r²SCAN+rVV10 single point with independent-particle optics (9 atoms, 144 k-points, 1 k-point for the optics, 16 empty bands, spin-polarised): 2.4 min on 16 vCPUs (Intel Xeon).", "Together these used 79 vCPU-minutes."]}}